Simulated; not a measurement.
{"formula": "Sr3Ag7Ga2", "space_group": "R-3m", "property": "optical response and colour of a metal", "method": {"name": "r²SCAN", "program": "dft", "known_error": "In our tests on 21 metals, its reflectance near 633 nm missed the measured one by 4 percentage points in the median, but by 19 to 28 in copper, TiN and AuAl₂, and in an earlier test by 38 in VN."}, "notes": ["The spectrum is that of independent particles, without local fields or spin–orbit coupling. The free electrons' damping isn't calculated, but taken as 0.1 eV. The transitions between bands are smeared by 0.1 eV, and their lifetimes, which would smooth peaks and dips, are left out.", "A reflectance is a flat surface's at normal incidence, and the colour is that of its mirror reflection in daylight. They and ε are means over polarisations. The film is free-standing and has that mean ε, and the sunlight is AM1.5G. The sphere is far smaller than the wavelength, and a value for a range is a mean over photon energy.", "r²SCAN puts the filled d bands of Ag too high, so any transitions from them begin too low, in a true metal by some tenths of an eV.", "The lowest plasmon is taken as the first energy at which ε₁ rises through zero with an ε₂ under 2, or under 5 if that zero is sharp. The strongest peak of energy loss can lie far higher. Over 8 eV ε₁ often grazes zero, so the plasmon can be many eV wide, and another zero could have counted. Its energy hasn't been tested against measurement."], "structure": {"cell": {"a": 5.851, "c": 27.174}, "sites": [["Sr", "3a", 0, 0, 0], ["Sr", "6c", 0, 0, 0.143], ["Ag", "3b", 0, 0, 0.5], ["Ag", "18h", 0.1658, 0.8342, 0.4125], ["Ga", "6c", 0, 0, 0.3314]], "relaxed_in": "r²SCAN", "starting_structure": "a calculated one from the Alexandria database"}, "values": {"unscreened_plasma_energy_of_free_electrons_eV": 3.59, "polarisation_of_plasmon_and_onset": "none, as they are those of the mean ε", "lowest_plasmon_eV": 8.89, "interband_onset_eV": null, "reflectance_percent": {"450 nm": 69, "550 nm": 74, "633 nm": 77, "650 nm": 77}, "permittivity_at_633_nm": {"ε1": -16, "ε2": 11}, "interband_ε2": {"0.5 eV": 145, "0.75 eV": 61, "1 eV": 39, "1.25 eV": 26, "1.5 eV": 22, "2 eV": 10, "3 eV": 3.6, "5 eV": 4.2}, "plasmonic_quality_−ε1/ε2_at_633_nm": 1.4, "colour_CIELAB": {"L*": 89, "a*": 0, "b*": 4, "C*": 4}, "sunlight_absorbed_by_an_opaque_piece_percent": 25, "daylight_through_a_10_nm_film_percent": 37, "width_of_hyperbolic_range_eV": 0.0, "absorption_of_a_small_sphere_in_water_um2_per_um3": {"400 to 700 nm": 31, "700 to 1350 nm": 3.8}, "mean_interband_ε2_from_800_to_2500_nm": 49}, "ground_state": {"method": "r²SCAN", "program": "dft", "energy_above_hull_meV_per_atom": 93, "magnetic_order": "none"}, "notes_on_the_results": {"notes": ["The free electrons' plasma energy is 3.59 eV (3.6 across c and 3.7 along c). The mean ε₁ first rises through zero at 4.42 eV, but with an ε₂ of 3.3 that is too damped to count as a plasmon. With such a loss a zero counts only if its width is under a fifth of its energy, and this one's width is 2.06 eV. The lowest zero that is sharp, or has little loss, is the plasmon at 8.89 eV.", "Up to 8 eV, the mean ε₂ of the transitions between bands has a local peak of 4.3 at 5.2 eV. It is already over 1 at 0.3 eV, the lowest energy that is looked at, so no onset is given. A clear window, in which it stays under 1 just above the plasmon, is looked for only where the plasmon lies under 5 eV.", "At 633 nm, depending on the polarisation, it reflects 75% across c and 80% along c, a contrast of 5 points.", "Between 0.5 and 5 eV, a small sphere of it in water absorbs with its most prominent peak at 3.32 eV, where its cross-section for each volume is 123 μm² per μm³ and ε is −3.0 + 2.6i for the polarisation that absorbs most. The sphere's plasmon needs ε₁ near −3.5 and a small ε₂.", "From 4.33 eV to 4.67 eV, ε₁ is negative for one polarisation and positive for another, and that is the widest of several such stretches. But to count as hyperbolic it has to be larger in size than ε₂ in both, and no such range is 0.05 eV wide. Within that stretch it comes nearest at 4.50 eV, where ε is 0.57 + 3.5i across c and −0.52 + 3.2i along c."]}, "run_times": {"this_property": ["r²SCAN single point with independent-particle optics (12 atoms, 256 k-points, 188 bands, k·p interpolation between the k-points): 2.5 min on 4 vCPUs (Intel Xeon)."]}}